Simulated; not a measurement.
{"formula": "Sr4CaTa3O12", "space_group": "Im-3m", "property": "orbital make-up of the electronic states", "method": {"name": "r²SCAN, with Löwdin's projections of the states", "program": "our DFT code", "known_error": "In our tests on 61 crystals, our DFT code and VASP agreed within 0.05 eV on a centre and 1 point on a share nine times in ten, but another choice of orbitals often changes a share by 10 to 60% of itself, and typically moves a centre by 0.1 eV, or by 0.3 for an early metal's d and 0.7 for a metal's p."}, "notes": ["Our DFT code projects the states on free atoms' orbitals, made orthogonal by Löwdin's method, and our own script averages over energy, so counts and shares are approximate.", "A shell's centre is the mean energy of the middle 80% of its filled states, over all its element's atoms, and its marks are the means around their 10% and 90% points. Its count includes its share of the bonds, so a formally empty shell has one too.", "What a shell has below the lowest energy that is counted, as in the 2s bands of N, O and F, is left out, so its count can be short.", "Energies are from the Fermi level, and states are counted down to −12 eV. A shell may have gaps between its marks, so its centre is a mean and needn't be a level. Weight in a distant band can pull a mark far out, and the centre too.", "Densities of states are of both spins, and are converged to about 5%, except beside narrow peaks and in dips. Those at the Fermi level are averaged over about 0.1 eV, so beside a steep edge they take in its tail.", "The rest of the states lies in shells that aren't named, such as most elements' outer s, or in no orbital, as between the atoms. Most metals' empty p shells aren't projected on, so their neighbours' counts and shares take in part of that weight.", "The empty d shells of Sr and Ca are projected on for the shares, and not for the counts.", "The d shells of Sr and Ca are wide enough to take in part of the neighbours' states, so their weight at the Fermi level can be too high.", "These states are calculated without spin–orbit coupling, which would split Ta 5d."], "caution": "The crystal's structure or ground state is in some doubt; see the notes after the results.", "structure": {"cell": {"a": 8.185}, "sites": [["Sr", "8c", 0.25, 0.25, 0.25], ["Ca", "2a", 0, 0, 0], ["Ta", "6b", 0, 0.5, 0.5], ["O", "12d", 0.25, 0, 0.5], ["O", "12e", 0.266, 0, 0]], "relaxed_in": "r²SCAN", "starting_structure": "a calculated one from the Alexandria database"}, "values": {"filled_shells": {"Ta 5d": {"electrons_per_atom": 2.5, "centre_eV": -7.31, "lower_mark_eV": -8.7, "upper_mark_eV": -2.7}, "O 2p": {"electrons_per_atom": 5.1, "centre_eV": -6.08, "lower_mark_eV": -8.1, "upper_mark_eV": -4.5}}, "states_at_the_fermi_level_per_eV_per_atom": 0.25, "mean_states_per_eV_per_atom_in_ranges_from_the_fermi_level": {"−1.5 to 0 eV": 0.033, "−0.3 to 0 eV": 0.16, "0 to 0.3 eV": 0.33, "0 to 1.5 eV": 0.28}, "shares_at_the_fermi_level_percent": {"Ta 5d": 75, "O 2p": 14, "Sr 4d": 5, "Ca 3d": 4, "the rest": 1}, "states_at_the_fermi_level_per_eV_per_atom_of_its_element": {"Sr 4d": 0.068, "Ca 3d": 0.18, "Ta 5d": 1.26, "O 2p": 0.058}}, "ground_state": {"method": "r²SCAN", "program": "our DFT code", "energy_above_hull_meV_per_atom": 95, "magnetic_order": "none"}, "notes_on_the_results": {"notes": ["Within 1.5 eV of the Fermi level the density of states, per eV and atom and averaged over about 0.1 eV, is highest (0.65) at +1.40 eV. Unaveraged, it is under 0.002, as in a gap or a very light band, from about −4.09 to −0.39 eV.", "The remaining notes are on the crystal's structure and ground state.", "The ground state's Fermi level lies about 0.4 eV above a gap of about 3.7 eV, with 1 electron between them for every 20 atoms. A functional without exact exchange, or a high symmetry, can spread out a carrier that the real crystal traps."]}, "run_times": {"this_property": ["Our DFT code, r²SCAN single point with density of states, 2 runs (20 atoms, 6×6×6 k-mesh, 12×12×12 k-mesh for the density of states): 10 to 14 s each on 16 vCPUs (AMD EPYC).", "Of these, the runs added for the analysis of the shells (methods run: r²SCAN) used 2.7 vCPU-minutes.", "Of these, the runs added for the analysis of the Fermi level (methods run: r²SCAN) used 3.7 vCPU-minutes.", "A calculation may also rest on runs that weren't added for it."]}}